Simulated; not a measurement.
{"formula": "GdNi", "space_group": "Cmcm", "property": "optical response and colour of a metal", "method": {"name": "r²SCAN", "program": "dft", "known_error": "In our tests on 21 metals, its reflectance near 633 nm missed the measured one by 4 percentage points in the median, but by 19 to 28 in copper, TiN and AuAl₂, and in an earlier test by 38 in VN."}, "notes": ["The spectrum is that of independent particles, without local fields or spin–orbit coupling. The free electrons' damping isn't calculated, but taken as 0.1 eV. The transitions between bands are smeared by 0.1 eV, and their lifetimes, which would smooth peaks and dips, are left out.", "A reflectance is a flat surface's at normal incidence, and the colour is that of its mirror reflection in daylight. They and ε are means over polarisations. The film is free-standing and has that mean ε, and the sunlight is AM1.5G. The sphere is far smaller than the wavelength, and a value for a range is a mean over photon energy.", "These are the figures of the magnetic order that is given, and can change much with that order. The plasma energy and colour can be far off if the moments are false. r²SCAN misplaces the f levels of Gd, so the transitions from or to them are unreliable.", "The lowest plasmon is taken as the first energy at which ε₁ rises through zero with an ε₂ under 2, or under 5 if that zero is sharp. The strongest peak of energy loss can lie far higher. Over 8 eV ε₁ often grazes zero, so the plasmon can be many eV wide, and another zero could have counted. Its energy hasn't been tested against measurement.", "The remaining notes are on the crystal's structure and ground state.", "r²SCAN can choose the wrong magnetic order in a metal."], "structure": {"cell": {"a": 3.773, "b": 10.36, "c": 4.166}, "sites": [["Gd", "4c", 0, 0.1393, 0.25], ["Ni", "4c", 0, 0.4311, 0.25]], "relaxed_in": "r²SCAN", "starting_structure": "a measured one from the Crystallography Open Database"}, "values": {"unscreened_plasma_energy_of_free_electrons_eV": 4.22, "least_unscreened_plasma_energy_over_polarisations_eV": 3.35, "polarisation_of_plasmon_and_onset": "along c", "lowest_plasmon_eV": 12.74, "interband_onset_eV": null, "reflectance_percent": {"450 nm": 53, "550 nm": 55, "633 nm": 57, "650 nm": 57}, "permittivity_at_633_nm": {"ε1": -2.7, "ε2": 21}, "interband_ε2": {"0.5 eV": 40, "0.75 eV": 31, "1 eV": 29, "1.25 eV": 30, "1.5 eV": 26, "2 eV": 20, "3 eV": 13, "5 eV": 5.9}, "plasmonic_quality_−ε1/ε2_at_633_nm": 0.13, "colour_CIELAB": {"L*": 79, "a*": 1, "b*": 2, "C*": 3}, "sunlight_absorbed_by_an_opaque_piece_percent": 41, "daylight_through_a_10_nm_film_percent": 25, "width_of_hyperbolic_range_eV": 0.0, "absorption_of_a_small_sphere_in_water_um2_per_um3": {"400 to 700 nm": 17, "700 to 1350 nm": 5.2}, "mean_interband_ε2_from_800_to_2500_nm": 30}, "ground_state": {"method": "r²SCAN", "program": "dft", "energy_above_hull_meV_per_atom": 0, "magnetic_order": "ferromagnetic"}, "notes_on_the_results": {"notes": ["The free electrons' plasma energy is 4.22 eV (4.5 along a, 3.4 along b and 4.7 along c). The plasmon is given for light polarised along c, where the crystal conducts best. That polarisation's ε₁ first rises through zero at 7.20 eV, but with an ε₂ of 2.9 that is too damped to count as a plasmon. With such a loss a zero counts only if its width is under a fifth of its energy, and this one's width is 1.53 eV. The lowest zero that is sharp, or has little loss, is the plasmon at 12.74 eV.", "For light polarised along c, the ε₂ of the transitions between bands is already over 1 at 0.3 eV, the lowest energy that is looked at, so no onset is given. A clear window, in which it stays under 1 just above the plasmon, is looked for only where the plasmon lies under 5 eV.", "At 633 nm, by axis, ε is −2.3 + 22i along a, 0.61 + 22i along b and −6.3 + 19i along c. Depending on the polarisation, it reflects 57% along a, 54% along b and 60% along c, a contrast of 6 points.", "The absorption of a small sphere of it in water has no strong, clear peak between 0.5 and 5 eV, but rises to 90 μm² per μm³ by 5 eV. The sphere's plasmon needs ε₁ near −3.5 and a small ε₂.", "From 0.64 eV to 2.33 eV, ε₁ is negative for one polarisation and positive for another, and that is the widest of several such stretches. But to count as hyperbolic it has to be larger in size than ε₂ in both, and no such range is 0.05 eV wide. Within that stretch it comes nearest at 0.92 eV, where ε is −1.5 + 24i along a, 6.7 + 38i along b and −9.3 + 29i along c."]}, "run_times": {"this_property": ["r²SCAN single point with independent-particle optics (4 atoms, 2,560 k-points, 58 empty bands, spin-polarised): 6.9 min on 16 vCPUs (AMD EPYC)."]}}